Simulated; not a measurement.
{"formula": "CuPtF6", "space_group": "Cc", "property": "band gap", "method": {"name": "HSE06, without phonons or spin–orbit coupling, but for the values that name the coupling", "program": "dft", "known_error": "In our tests on 44 magnetic insulators of 3d metals, HSE06 missed the measured gap, mostly an edge of absorption, by 0.7 eV on average, and was usually too wide."}, "notes": ["The least direct gap is taken within one spin.", "HSE06's band edges were sought on its k-mesh, at points where the ground state's bands lie at or near their edges, and where its own levels pointed to a narrower gap. So a place that symmetry doesn't fix is usually taken from those bands, and is only rough.", "Excitations within a partly filled d shell can absorb light far below this gap.", "That is with the moments along c, and is only an estimate, since a magnet's band edges may be other states in the two methods.", "Coordinates of k are in the reciprocal axes of the conventional cell.", "The remaining notes are on the crystal's structure and ground state.", "r²SCAN can choose the wrong magnetic order, or give one to a crystal that really has none."], "structure": {"cell": {"a": 4.86, "b": 8.463, "c": 9.296, "beta": 90.16}, "sites": [["Cu", "4a", 0, 0.1677, 0], ["Pt", "4a", 0.0138, 0.4823, 0.7496], ["F", "4a", 0.1714, 0.3164, 0.8745], ["F", "4a", 0.1799, 0.355, 0.3713], ["F", "4a", 0.1938, 0.012, 0.3707], ["F", "4a", 0.3429, 0.1747, 0.1251], ["F", "4a", 0.3452, 0.4833, 0.6263], ["F", "4a", 0.3617, 0.1461, 0.6293]], "relaxed_in": "r²SCAN", "starting_structure": "a calculated one from the Alexandria database"}, "values": {"band_gap_eV": 3.62, "gap_type": "indirect, but nearly direct", "valence_top_at": "near k = (0.23, 0.02, 0.49)", "conduction_bottom_at": "near k = (0.32, 0, 0.29)", "least_direct_gap_eV": 3.63, "least_direct_gap_at": "near k = (0.23, 0.02, 0.49)", "band_gap_with_spin_orbit_eV": 3.6, "sizes_of_the_largest_moments_within_atomic_spheres_μB": {"Cu": 0.84}}, "ground_state": {"method": "r²SCAN", "program": "dft", "energy_above_hull_meV_per_atom": 0, "band_gap_eV": 0.92, "band_gap_with_spin_orbit_eV": 0.89, "magnetic_order": "ferromagnetic", "kind_of_order_is_decided_in_this_method": false}, "notes_on_the_results": {"notes": ["At their nearest, the two edges' k-points lie 0.17 Å⁻¹ apart.", "Both edges belong to the minority spin.", "The gap with spin–orbit coupling is HSE06's, less the 0.02 eV that the coupling takes from the gap in r²SCAN on this structure.", "The remaining notes are on the crystal's structure and ground state.", "The crystal's relaxation began in space group P-31c with 16 atoms in the primitive cell, and didn't keep that symmetry."]}, "run_times": {"this_property": ["HSE06 single point with band energies (16 atoms, 48 k-points, bands at 10 k-points, spin-polarised): 76 s on 16 vCPUs (AMD EPYC)."]}}